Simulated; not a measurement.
{"formula": "FeGe", "space_group": "P2_12_12_1", "property": "relaxed structure and ground state", "method": {"name": "HSEsol", "program": "dft", "in_general": "The crystal is relaxed with density functional theory in a plane-wave PAW code, using HSEsol, a hybrid of PBEsol with a quarter of exact exchange at short range, with spin. DFT starts from a learned potential's guess (PET-MAD or PET-OMat) where that lies near the starting structure, and from the starting structure too where the guess goes far. A few collinear magnetic orders are tried wherever a moment survives, and the relaxation keeps the starting symmetry unless such an order lowers it. All this is at 0 K, for perfectly ordered crystals, without zero-point energy, spin–orbit coupling, a Hubbard U or long-range dispersion forces. Here r²SCAN relaxes each crystal first and searches its magnetic orders. HSEsol then relaxes it again on a coarser k-mesh, and its energy is corrected to the usual mesh by the change that r²SCAN shows between the two. In HSE06, where we tested it, that leaves an error of about 2 meV per atom in an insulator, and up to 20 in a metal. Where both functionals give a crystal no moments and a gap of over 0.15 eV, and r²SCAN shows that the coarser mesh displaces its structure, that is corrected in the same way.", "caveats": ["In a magnetic alloy or element, HSEsol has several states of the d orbitals, and one of lower symmetry may lie below this one. In our tests in HSE06 one did in four of eight such metals, by 0.04 to 0.21 eV per atom. Opposed spins can themselves lower the symmetry and reach such a state, so the difference between the two orders may be off by as much.", "HSEsol keeps HSE06's screening length, which HSE06's authors chose partly by its agreement with 13 solids' measured band gaps."]}, "notes": ["In a magnetic alloy or element, HSEsol has several states of the d orbitals, and one of lower symmetry may lie below this one. In our tests in HSE06 one did in four of eight such metals, by 0.04 to 0.21 eV per atom. Opposed spins can themselves lower the symmetry and reach such a state, so the difference between the two orders may be off by as much.", "HSEsol began from r²SCAN's result, and ran on a coarser k-mesh. Its energy is corrected to the usual mesh by the change that r²SCAN shows between the two, which in a metal leaves it uncertain by 5 to 20 meV per atom."], "values": {"volume_Å3_per_atom": 13.35, "density_g_per_cm3": 7.99, "formation_energy_eV_per_atom": 0.088, "band_gap_eV": 0.0, "magnetic_order": "antiferromagnetic", "net_spin_moment_μB_per_formula_unit": 0.0, "largest_atomic_spin_moment_μB": 2.77}, "structure": {"cell": {"a": 4.659, "b": 4.755, "c": 4.822}, "sites": [["Fe", "4a", 0.1091, 0.1313, 0.0986], ["Ge", "4a", 0.0863, 0.6119, 0.9138]], "relaxed_in": "HSEsol", "starting_structure": "a measured one from the Crystallography Open Database", "before_relaxation": {"space_group": "P2_13", "cell": {"a": 4.689}, "sites": [["Fe", "4a", 0.115, 0.115, 0.115], ["Ge", "4a", 0.408, 0.408, 0.408]]}}, "measured": ["Measured at an unlisted temperature, in space group P2_13: a = 4.689 Å (Lebech et al., Journal of Physics: Condensed Matter 1, 6105, 1989; COD 1524803). The relaxed volume is 3.6% larger. The relaxed crystal is less symmetric than the measured one: its cell's shape differs by strains of up to 1.8%, and its atoms are displaced by up to 0.11 Å."], "notes_on_the_results": {"notes": ["Relaxed FeGe: space group P2_12_12_1, 8 atoms in the primitive cell, 13.35 Å³ per atom, 7.99 g/cm³", "The crystal began in space group P2_13 with 8 atoms in the primitive cell, and lost some of that symmetry.", "Neighbours: Fe has 7 Ge at 2.41 to 2.70 Å and 6 Fe (2 at 2.76, 2 at 2.97 and 2 at 3.02 Å). Ge has 7 Fe at 2.41 to 2.70 Å and 2 Ge at 2.80 Å.", "Formation energy: 0.088 eV per atom, from ferromagnetic bcc Fe (space group Im-3m) and Ge (space group Fd-3m).", "Magnetism: undecided, since HSEsol can't rank its best parallel and opposed orders. The results here are for the one that is antiferromagnetic, with no net moment. Spins are parallel out to 2.76 Å, and opposed in all of the Fe–Fe pairs at 2.97 Å and in all at 3.02 Å. The spins form alternating (100) layers, 1.0 to 1.3 Å apart. The moments within atomic spheres, whose radii are about 0.4 of each atom's shortest bond and so grow with it, are Fe ±2.77 μB. r²SCAN searched the magnetic orders from 15 collinear starts, and its best with opposed spins was then relaxed in HSEsol, as were parallel spins. In HSEsol it lies 24 meV per Fe below them, give or take 40 on these k-meshes, which is too little to rank them. The order that can't be ranked against this one has a net moment. In r²SCAN itself, the best order with opposed spins lies 16.3 meV per Fe below parallel spins.", "r²SCAN had relaxed the crystal to 13.16 Å³ per atom.", "Band gap (HSEsol): none, so it is a metal."]}, "run_times": {"this_calculation": ["r²SCAN single point, 11 runs (8 atoms): from 7 s to 35 s (both of those: 250 k-points, spin-polarised, light settings) on 4 vCPUs, summing to 3.0 min.", "r²SCAN single point, 16 runs (spin-polarised): from 10 s (8 atoms, 432 k-points, light settings) to 42 s (16 atoms, 432 k-points) on 16 vCPUs, summing to 5.6 min.", "r²SCAN relaxation, 5 runs (spin-polarised): from 13 s (8 atoms, 432 k-points, 7 steps) to 70 s (16 atoms, 180 k-points, 8 steps) on 16 vCPUs (AMD EPYC), summing to 3.5 min.", "HSEsol single point, 6 runs (8 atoms, 108 k-points, spin-polarised): 63 s to 3.4 min each on 16 vCPUs, summing to 14 min.", "HSEsol relaxation, 2 runs (8 atoms, 108 k-points, spin-polarised): 4.4 min (4 steps) and 9.8 min (5 steps) on 16 vCPUs (AMD EPYC).", "Together these used 10 vCPU-hours."]}}